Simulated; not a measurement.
{"material": "amorphous La₀.₈Ba₀.₂O₁.₄ on SiGe", "family": "amorphous insulators on silicon, germanium and other cubic channels", "design": {"channel": "SiGe", "host": "La", "guest": "Ba", "share": 0.2, "nitrogen": 0}, "what": "one periodic stack of partly crystallised La₀.₈Ba₀.₂O₁.₄ and SiGe(001), with two interfaces", "formula": "Ba9La36Ge44O79Si44", "method": "A stack is periodic, with two abrupt interfaces on SiGe(001), and has no native oxide, interlayer, hydrogen or fixed charge. The insulator has just enough extra anions to take the electrons of the faces' cut bonds. The channel is an unstrained, ordered cell of eight atoms, and not a random alloy. The insulator was melted and quenched between the faces by the learned potential PET-MAD, with every mass set to 25 u, under restraints that keep the channel whole, its back bonds free of anions, the anions apart and the film unpolarised. Then r²SCAN relaxed it for up to about eight steps at one k-point, with the channel's inner planes held, and lined up the two sides by the potentials at their atoms. The insulator's edges are medians over 6 cells of the glass alone, which PET-MAD quenched and r²SCAN relaxed. They are from PBE0 with 1/ε∞ of exact exchange, in one snapshot of PET-MAD's zero-point and 300 K vibrations. The channel's edges are HSE06's at r²SCAN's lattice, with the valence edge raised as spin–orbit coupling raises r²SCAN's. The code is our DFT code, but for the channel's lattice and spin–orbit shift and the glass's ε∞, which are VASP's.", "check_against_measurements": {"summary": "This method failed its check, against internal photoemission from one group on 12 channels and photoemission from seven groups on silicon. Between channels, a change in the insulator's conduction edge over the channel's valence edge was 0.68 eV off (root mean square), where 0.5 was allowed and predicting no change gives 0.70. A change of insulator was 0.69 eV off for electrons, against 0.64, and 0.87 for holes, against 0.92. Without silica, both were about twice as far off as predicting no change. Against internal photoemission, the conduction edges of insulators other than silica lay 0.5 eV too low on silicon, on average, and 0.5 eV too high on germanium. Barriers for holes were 0.7 eV too high on average, and Al₂O₃'s and HfO₂'s on silicon 0.9 to 2.3 eV too high. Nine of the alloy channels weren't compared, SiGe among them. The channel's gap, which the barrier for electrons subtracts, is unchecked, as are the density, the permittivity and the bonds.", "properties": {}}, "caveats": ["The potential feels no long-range field, and it sets where the ions near the interface end up, and so the interface's dipole. Melting eight pairs again in r²SCAN moved their mean barriers by up to 0.7 eV, and the standard errors leave that out.", "A stack has a gap if r²SCAN gives it over 0.3 eV at its one k-point. The others are averaged in, and the mean is unsound if they are the majority.", "By our own rule, a cell is partly crystallised if its cations' strongest Bragg peak is over half a perfect crystal's. Glassy ones have 0.15 to 0.4 of it, and some lie between.", "The hybrid's gaps of these glasses can miss those of real films by about 2 eV either way. Silica's is 9.9 eV against a measured 8.9 (Afanas'ev and Stesmans, 2000)."], "this_stack": {"electron_barrier_ev": 1.366, "hole_barrier_ev": 2.504, "r2scan_gap_at_one_k_point_ev": 1.053}, "mean_of_all_stacks": {"electron_barrier_ev": 1.757, "hole_barrier_ev": 2.113, "percent_with_a_gap": 100.0}, "partly_crystallised": true, "strongest_bragg_peak_of_the_cations": 0.538, "mean_atom_of_the_channel_faces": {"bonds_to_insulator_anions": 2.062, "bonds_to_insulator_cations": 0.0, "bonds_along_the_face": 0.0, "share_with_under_four_bonds": 0.0}, "largest_force_left_ev_angstrom": 0.12, "quench_ps": 13.8, "structure_from_learned_potential": {"lattice_angstrom": [[11.106, 0.0, 0.0], [0.0, 11.106, 0.0], [0.0, 0.0, 34.488]], "sites_fractional": [["Si", 0.9872, 0.9786, 0.4026], ["Ge", 0.2735, 0.271, 0.4005], ["Si", 0.025, 0.5192, 0.4036], ["Ge", 0.2326, 0.7436, 0.4035], ["Si", 0.5197, 0.0181, 0.4025], ["Ge", 0.7309, 0.2364, 0.4009], ["Si", 0.4909, 0.4695, 0.4034], ["Ge", 0.7737, 0.7614, 0.4003], ["Si", 0.1259, 0.3807, 0.363], ["Ge", 0.3823, 0.1224, 0.3614], ["Si", 0.1202, 0.8753, 0.3607], ["Ge", 0.3843, 0.6226, 0.3666], ["Si", 0.6192, 0.3721, 0.3596], ["Ge", 0.8849, 0.1254, 0.3644], ["Si", 0.6227, 0.875, 0.3637], ["Ge", 0.8856, 0.619, 0.361], ["Si", 0.0055, 0.2522, 0.3234], ["Ge", 0.2473, 0.0012, 0.3222], ["Si", 0.0032, 0.7488, 0.3209], ["Ge", 0.2508, 0.5055, 0.323], ["Si", 0.5014, 0.2475, 0.3205], ["Ge", 0.7494, 0.0023, 0.3232], ["Si", 0.5028, 0.7487, 0.3238], ["Ge", 0.7475, 0.5005, 0.3222], ["Si", 0.1223, 0.125, 0.2818], ["Ge", 0.3778, 0.375, 0.2818], ["Si", 0.1223, 0.625, 0.2818], ["Ge", 0.3778, 0.875, 0.2818], ["Si", 0.6223, 0.125, 0.2818], ["Ge", 0.8778, 0.375, 0.2818], ["Si", 0.6223, 0.625, 0.2818], ["Ge", 0.8778, 0.875, 0.2818], ["Si", 0.0027, 0.0, 0.2415], ["Ge", 0.2472, 0.25, 0.2415], ["Si", 0.0027, 0.5, 0.2415], ["Ge", 0.2472, 0.75, 0.2415], ["Si", 0.5027, 0.0, 0.2415], ["Ge", 0.7472, 0.25, 0.2415], ["Si", 0.5027, 0.5, 0.2415], ["Ge", 0.7472, 0.75, 0.2415], ["Si", 0.1223, 0.375, 0.2013], ["Ge", 0.3778, 0.125, 0.2013], ["Si", 0.1223, 0.875, 0.2013], ["Ge", 0.3778, 0.625, 0.2013], ["Si", 0.6223, 0.375, 0.2013], ["Ge", 0.8778, 0.125, 0.2013], ["Si", 0.6223, 0.875, 0.2013], ["Ge", 0.8778, 0.625, 0.2013], ["Si", 0.0027, 0.25, 0.161], ["Ge", 0.2472, 0.0, 0.161], ["Si", 0.0027, 0.75, 0.161], ["Ge", 0.2472, 0.5, 0.161], ["Si", 0.5027, 0.25, 0.161], ["Ge", 0.7472, 0.0, 0.161], ["Si", 0.5027, 0.75, 0.161], ["Ge", 0.7472, 0.5, 0.161], ["Si", 0.1223, 0.125, 0.1208], ["Ge", 0.3778, 0.375, 0.1208], ["Si", 0.1223, 0.625, 0.1208], ["Ge", 0.3778, 0.875, 0.1208], ["Si", 0.6223, 0.125, 0.1208], ["Ge", 0.8778, 0.375, 0.1208], ["Si", 0.6223, 0.625, 0.1208], ["Ge", 0.8778, 0.875, 0.1208], ["Si", 0.0079, 0.9953, 0.0792], ["Ge", 0.2473, 0.2477, 0.0794], ["Si", 0.9966, 0.5046, 0.0806], ["Ge", 0.2495, 0.7482, 0.078], ["Si", 0.5041, 0.9991, 0.0801], ["Ge", 0.7474, 0.249, 0.0818], ["Si", 0.5017, 0.5025, 0.0783], ["Ge", 0.7503, 0.7425, 0.0783], ["Si", 0.1116, 0.3715, 0.0421], ["Ge", 0.3857, 0.128, 0.0394], ["Si", 0.1249, 0.8705, 0.0353], ["Ge", 0.3835, 0.6313, 0.0337], ["Si", 0.6228, 0.3703, 0.0407], ["Ge", 0.8864, 0.1305, 0.0425], ["Si", 0.6228, 0.8738, 0.039], ["Ge", 0.894, 0.6361, 0.0357], ["Si", 0.9796, 0.2687, 0.9986], ["Ge", 0.273, 0.9915, 0.9972], ["Si", 0.0622, 0.7463, 0.9817], ["Ge", 0.222, 0.5041, 0.0012], ["Si", 0.5265, 0.2304, 0.9989], ["Ge", 0.744, 0.0212, 0.0036], ["Si", 0.4896, 0.7855, 0.9925], ["Ge", 0.7682, 0.4776, 0.0023], ["La", 0.7592, 0.4938, 0.4713], ["O", 0.0324, 0.5233, 0.6717], ["O", 0.7228, 0.9232, 0.783], ["O", 0.8387, 0.8531, 0.6876], ["La", 0.8291, 0.1762, 0.5683], ["O", 0.6594, 0.1067, 0.536], ["O", 0.6857, 0.1783, 0.8774], ["O", 0.1647, 0.3392, 0.788], ["O", 0.888, 0.474, 0.8968], ["O", 0.9106, 0.2791, 0.8354], ["La", 0.8534, 0.2744, 0.9088], ["Ba", 0.0042, 0.7666, 0.4728], ["O", 0.375, 0.1599, 0.6016], ["O", 0.4182, 0.3719, 0.8788], ["La", 0.2787, 0.4773, 0.8333], ["O", 0.1492, 0.3582, 0.8796], ["Ba", 0.5138, 0.7421, 0.469], ["O", 0.2195, 0.2173, 0.4453], ["La", 0.2501, 0.025, 0.4734], ["O", 0.3901, 0.8877, 0.978], ["O", 0.884, 0.8773, 0.413], ["O", 0.0429, 0.2803, 0.7074], ["O", 0.1294, 0.3902, 0.5235], ["Ba", 0.4731, 0.5059, 0.9361], ["O", 0.5381, 0.2911, 0.7134], ["La", 0.8837, 0.4876, 0.8289], ["O", 0.6435, 0.8571, 0.6095], ["O", 0.081, 0.7204, 0.6229], ["O", 0.3955, 0.1017, 0.5151], ["O", 0.5775, 0.8396, 0.5276], ["La", 0.2993, 0.2721, 0.5501], ["O", 0.2768, 0.5049, 0.7077], ["La", 0.7858, 0.7437, 0.7464], ["O", 0.496, 0.4756, 0.6198], ["La", 0.0113, 0.9894, 0.9388], ["La", 0.0111, 0.4596, 0.5716], ["O", 0.4572, 0.975, 0.442], ["O", 0.1181, 0.6281, 0.4157], ["O", 0.7899, 0.5909, 0.6044], ["La", 0.5096, 0.246, 0.836], ["O", 0.7526, 0.2872, 0.4491], ["O", 0.6298, 0.131, 0.9864], ["O", 0.9574, 0.299, 0.609], ["La", 0.0955, 0.5393, 0.9104], ["O", 0.3106, 0.1947, 0.6823], ["O", 0.0454, 0.6023, 0.8461], ["La", 0.3446, 0.9687, 0.8102], ["O", 0.4966, 0.3452, 0.5283], ["O", 0.8721, 0.3586, 0.9823], ["O", 0.6895, 0.2616, 0.6122], ["La", 0.1052, 0.1869, 0.8368], ["O", 0.9685, 0.0939, 0.8849], ["Ba", 0.7672, 0.6985, 0.9255], ["O", 0.13, 0.0176, 0.6496], ["O", 0.7312, 0.6264, 0.805], ["La", 0.3339, 0.2955, 0.7419], ["O", 0.9964, 0.0587, 0.7905], ["La", 0.4918, 0.2616, 0.6479], ["La", 0.2305, 0.5791, 0.646], ["La", 0.1315, 0.2378, 0.6494], ["O", 0.5425, 0.7446, 0.9506], ["O", 0.5672, 0.522, 0.439], ["O", 0.7388, 0.8892, 0.8706], ["O", 0.2177, 0.8715, 0.7615], ["La", 0.0309, 0.2714, 0.4827], ["O", 0.7598, 0.7037, 0.4482], ["La", 0.6077, 0.093, 0.7389], ["O", 0.1942, 0.4075, 0.6056], ["O", 0.963, 0.7866, 0.5418], ["O", 0.9645, 0.4709, 0.4432], ["O", 0.1951, 0.8856, 0.8523], ["La", 0.9019, 0.6717, 0.6552], ["O", 0.3189, 0.1465, 0.8572], ["La", 0.0827, 0.8996, 0.5893], ["O", 0.1522, 0.8008, 0.9477], ["La", 0.3104, 0.8205, 0.9045], ["O", 0.7964, 0.1424, 0.7043], ["O", 0.8854, 0.433, 0.7605], ["O", 0.35, 0.7588, 0.674], ["La", 0.9088, 0.2257, 0.7582], ["O", 0.802, 0.9973, 0.956], ["O", 0.2329, 0.0452, 0.9496], ["Ba", 0.642, 0.4433, 0.7564], ["O", 0.6941, 0.5089, 0.9584], ["Ba", 0.5652, 0.6741, 0.6501], ["O", 0.0251, 0.2065, 0.9585], ["O", 0.1305, 0.1293, 0.5197], ["Ba", 0.5931, 0.0068, 0.9183], ["O", 0.2142, 0.6182, 0.7846], ["O", 0.3922, 0.3705, 0.4183], ["O", 0.8854, 0.9943, 0.5975], ["La", 0.6137, 0.7934, 0.827], ["O", 0.7265, 0.6031, 0.6997], ["La", 0.0787, 0.4967, 0.7386], ["O", 0.0465, 0.0146, 0.4434], ["O", 0.9377, 0.7782, 0.9597], ["Ba", 0.8249, 0.3574, 0.6681], ["La", 0.3366, 0.9762, 0.6529], ["O", 0.4309, 0.1337, 0.7768], ["O", 0.6969, 0.208, 0.7864], ["La", 0.5638, 0.1929, 0.488], ["La", 0.7539, 0.7668, 0.5577], ["O", 0.8721, 0.3535, 0.5276], ["La", 0.4946, 0.9802, 0.5657], ["O", 0.6193, 0.1212, 0.4151], ["O", 0.4758, 0.8183, 0.7764], ["O", 0.4644, 0.2726, 0.959], ["La", 0.7471, 0.9978, 0.6499], ["O", 0.4633, 0.8945, 0.8628], ["O", 0.4406, 0.4027, 0.7939], ["O", 0.6886, 0.587, 0.5242], ["O", 0.288, 0.6213, 0.8878], ["O", 0.5459, 0.0491, 0.6689], ["La", 0.8076, 0.056, 0.8337], ["La", 0.3385, 0.7134, 0.7403], ["La", 0.284, 0.2467, 0.92], ["O", 0.2488, 0.4371, 0.9548], ["O", 0.2483, 0.8047, 0.451], ["O", 0.0998, 0.6018, 0.9815], ["La", 0.0879, 0.7698, 0.8084], ["Ba", 0.0415, 0.9534, 0.7185], ["O", 0.9867, 0.7137, 0.7477], ["La", 0.6291, 0.442, 0.5715], ["O", 0.3057, 0.9054, 0.5913]]}, "structure_after_r2scan": {"lattice_angstrom": [[11.106, 0.0, 0.0], [0.0, 11.106, 0.0], [0.0, 0.0, 34.488]], "sites_fractional": [["Si", 0.9858, 0.9817, 0.4024], ["Ge", 0.2743, 0.2748, 0.401], ["Si", 0.0259, 0.521, 0.4039], ["Ge", 0.2312, 0.7442, 0.4035], ["Si", 0.5196, 0.0211, 0.4022], ["Ge", 0.7302, 0.2386, 0.4008], ["Si", 0.4891, 0.4737, 0.403], ["Ge", 0.7743, 0.7665, 0.401], ["Si", 0.1262, 0.381, 0.3634], ["Ge", 0.3806, 0.1253, 0.3618], ["Si", 0.1184, 0.8753, 0.361], ["Ge", 0.3827, 0.6263, 0.3663], ["Si", 0.6183, 0.3736, 0.3599], ["Ge", 0.8844, 0.1297, 0.3645], ["Si", 0.6221, 0.8753, 0.3641], ["Ge", 0.8847, 0.6221, 0.3619], ["Si", 0.0058, 0.2534, 0.3229], ["Ge", 0.2472, 0.0007, 0.3223], ["Si", 0.0028, 0.7488, 0.3207], ["Ge", 0.2508, 0.5058, 0.3229], ["Si", 0.5013, 0.2482, 0.3203], ["Ge", 0.7499, 0.0028, 0.3234], ["Si", 0.503, 0.75, 0.3233], ["Ge", 0.7481, 0.5008, 0.3222], ["Si", 0.1223, 0.125, 0.2818], ["Ge", 0.3778, 0.375, 0.2818], ["Si", 0.1223, 0.625, 0.2818], ["Ge", 0.3778, 0.875, 0.2818], ["Si", 0.6223, 0.125, 0.2818], ["Ge", 0.8778, 0.375, 0.2818], ["Si", 0.6223, 0.625, 0.2818], ["Ge", 0.8778, 0.875, 0.2818], ["Si", 0.0027, 0.0, 0.2415], ["Ge", 0.2472, 0.25, 0.2415], ["Si", 0.0027, 0.5, 0.2415], ["Ge", 0.2472, 0.75, 0.2415], ["Si", 0.5027, 0.0, 0.2415], ["Ge", 0.7472, 0.25, 0.2415], ["Si", 0.5027, 0.5, 0.2415], ["Ge", 0.7472, 0.75, 0.2415], ["Si", 0.1223, 0.375, 0.2013], ["Ge", 0.3778, 0.125, 0.2013], ["Si", 0.1223, 0.875, 0.2013], ["Ge", 0.3778, 0.625, 0.2013], ["Si", 0.6223, 0.375, 0.2013], ["Ge", 0.8778, 0.125, 0.2013], ["Si", 0.6223, 0.875, 0.2013], ["Ge", 0.8778, 0.625, 0.2013], ["Si", 0.0027, 0.25, 0.161], ["Ge", 0.2472, 0.0, 0.161], ["Si", 0.0027, 0.75, 0.161], ["Ge", 0.2472, 0.5, 0.161], ["Si", 0.5027, 0.25, 0.161], ["Ge", 0.7472, 0.0, 0.161], ["Si", 0.5027, 0.75, 0.161], ["Ge", 0.7472, 0.5, 0.161], ["Si", 0.1223, 0.125, 0.1208], ["Ge", 0.3778, 0.375, 0.1208], ["Si", 0.1223, 0.625, 0.1208], ["Ge", 0.3778, 0.875, 0.1208], ["Si", 0.6223, 0.125, 0.1208], ["Ge", 0.8778, 0.375, 0.1208], ["Si", 0.6223, 0.625, 0.1208], ["Ge", 0.8778, 0.875, 0.1208], ["Si", 0.0061, 0.9968, 0.0799], ["Ge", 0.2466, 0.2489, 0.0805], ["Si", 0.9952, 0.5058, 0.081], ["Ge", 0.249, 0.7497, 0.0786], ["Si", 0.5023, 0.0004, 0.0806], ["Ge", 0.746, 0.2505, 0.0825], ["Si", 0.5011, 0.503, 0.0789], ["Ge", 0.7491, 0.7437, 0.0793], ["Si", 0.1114, 0.3719, 0.0432], ["Ge", 0.384, 0.1316, 0.0406], ["Si", 0.1232, 0.873, 0.0368], ["Ge", 0.3829, 0.6321, 0.0348], ["Si", 0.6237, 0.3735, 0.0415], ["Ge", 0.8852, 0.1326, 0.0436], ["Si", 0.623, 0.8743, 0.0402], ["Ge", 0.8948, 0.6418, 0.0368], ["Si", 0.9768, 0.2722, 0.0002], ["Ge", 0.2709, 0.994, 0.9998], ["Si", 0.0629, 0.7488, 0.9839], ["Ge", 0.2225, 0.5055, 0.0036], ["Si", 0.5272, 0.2318, 0.001], ["Ge", 0.7441, 0.021, 0.0055], ["Si", 0.4871, 0.7876, 0.9945], ["Ge", 0.769, 0.4841, 0.0044], ["La", 0.7569, 0.4967, 0.4697], ["O", 0.0314, 0.5364, 0.674], ["O", 0.7249, 0.9294, 0.7848], ["O", 0.8472, 0.8578, 0.6886], ["La", 0.8442, 0.1672, 0.568], ["O", 0.6713, 0.0983, 0.5356], ["O", 0.689, 0.1882, 0.8792], ["O", 0.1651, 0.3478, 0.7897], ["O", 0.887, 0.4886, 0.8979], ["O", 0.9115, 0.2901, 0.8385], ["La", 0.861, 0.2854, 0.9078], ["Ba", 0.0055, 0.7722, 0.4722], ["O", 0.3703, 0.1626, 0.6038], ["O", 0.4185, 0.3773, 0.8808], ["La", 0.2801, 0.4849, 0.835], ["O", 0.1458, 0.3636, 0.8831], ["Ba", 0.5108, 0.7481, 0.4679], ["O", 0.2208, 0.2222, 0.4461], ["La", 0.2513, 0.0291, 0.4735], ["O", 0.3886, 0.8913, 0.9819], ["O", 0.8792, 0.8858, 0.4146], ["O", 0.0438, 0.2839, 0.7068], ["O", 0.1372, 0.394, 0.5249], ["Ba", 0.4737, 0.508, 0.9379], ["O", 0.5412, 0.2952, 0.7148], ["La", 0.8887, 0.4995, 0.8294], ["O", 0.6538, 0.8532, 0.6098], ["O", 0.0816, 0.7145, 0.6193], ["O", 0.3991, 0.0978, 0.5167], ["O", 0.5743, 0.8333, 0.5286], ["La", 0.3083, 0.2731, 0.5507], ["O", 0.2764, 0.5078, 0.7095], ["La", 0.7871, 0.751, 0.7461], ["O", 0.5279, 0.4581, 0.621], ["La", 0.0116, 0.9914, 0.9385], ["La", 0.0164, 0.4612, 0.5738], ["O", 0.4591, 0.9823, 0.4427], ["O", 0.1216, 0.6261, 0.4173], ["O", 0.7998, 0.5812, 0.6032], ["La", 0.5103, 0.2535, 0.8371], ["O", 0.7515, 0.2882, 0.4492], ["O", 0.6296, 0.131, 0.9896], ["O", 0.9644, 0.2985, 0.61], ["La", 0.0973, 0.5485, 0.9125], ["O", 0.3147, 0.193, 0.6855], ["O", 0.0526, 0.6099, 0.8484], ["La", 0.3464, 0.9744, 0.8122], ["O", 0.5091, 0.3356, 0.5295], ["O", 0.8727, 0.3656, 0.9844], ["O", 0.7042, 0.228, 0.6157], ["La", 0.1076, 0.1966, 0.8372], ["O", 0.9714, 0.0979, 0.8857], ["Ba", 0.7656, 0.7058, 0.9265], ["O", 0.1366, 0.0137, 0.6508], ["O", 0.7322, 0.6319, 0.8064], ["La", 0.3379, 0.3041, 0.7426], ["O", 0.9987, 0.0691, 0.7921], ["La", 0.5002, 0.2563, 0.6491], ["La", 0.2272, 0.5842, 0.6478], ["La", 0.142, 0.2361, 0.6496], ["O", 0.5365, 0.7472, 0.9522], ["O", 0.5647, 0.5276, 0.4386], ["O", 0.7425, 0.8983, 0.8722], ["O", 0.2221, 0.8779, 0.7625], ["La", 0.0361, 0.2803, 0.4839], ["O", 0.7587, 0.7088, 0.4487], ["La", 0.6085, 0.0964, 0.7411], ["O", 0.202, 0.4098, 0.6082], ["O", 0.9621, 0.7913, 0.5403], ["O", 0.9651, 0.4714, 0.4434], ["O", 0.1981, 0.8909, 0.8551], ["La", 0.9004, 0.679, 0.6532], ["O", 0.3178, 0.1534, 0.8595], ["La", 0.0907, 0.8989, 0.5887], ["O", 0.1563, 0.7989, 0.9501], ["La", 0.3148, 0.8238, 0.9063], ["O", 0.7964, 0.142, 0.7067], ["O", 0.8853, 0.4374, 0.7611], ["O", 0.3513, 0.757, 0.6754], ["La", 0.9098, 0.2321, 0.7578], ["O", 0.8015, 0.9937, 0.9585], ["O", 0.2296, 0.0483, 0.9528], ["Ba", 0.6444, 0.4518, 0.7568], ["O", 0.6937, 0.52, 0.9614], ["Ba", 0.5652, 0.6688, 0.6482], ["O", 0.0216, 0.2072, 0.9606], ["O", 0.1316, 0.1307, 0.5202], ["Ba", 0.5972, 0.0181, 0.919], ["O", 0.2192, 0.6256, 0.7862], ["O", 0.3902, 0.3762, 0.4187], ["O", 0.8997, 0.9936, 0.5998], ["La", 0.6191, 0.8015, 0.8283], ["O", 0.7234, 0.6128, 0.6997], ["La", 0.0792, 0.5047, 0.7399], ["O", 0.0492, 0.0165, 0.4428], ["O", 0.9404, 0.7781, 0.9604], ["Ba", 0.8299, 0.3566, 0.6678], ["La", 0.3407, 0.9729, 0.6547], ["O", 0.4324, 0.1421, 0.78], ["O", 0.6993, 0.2133, 0.788], ["La", 0.5712, 0.1831, 0.4883], ["La", 0.7556, 0.7634, 0.5565], ["O", 0.8743, 0.3552, 0.5295], ["La", 0.4996, 0.977, 0.5668], ["O", 0.6227, 0.1205, 0.4147], ["O", 0.4774, 0.8276, 0.7789], ["O", 0.4657, 0.2731, 0.9609], ["La", 0.7497, 0.0041, 0.6503], ["O", 0.4669, 0.9017, 0.8646], ["O", 0.4436, 0.4118, 0.7957], ["O", 0.6931, 0.5813, 0.5245], ["O", 0.2935, 0.6252, 0.8907], ["O", 0.5482, 0.0443, 0.6712], ["La", 0.8106, 0.0651, 0.8346], ["La", 0.3445, 0.7189, 0.7422], ["La", 0.2839, 0.2506, 0.9211], ["O", 0.2505, 0.4409, 0.9574], ["O", 0.2526, 0.8065, 0.4505], ["O", 0.1006, 0.6044, 0.9857], ["La", 0.0919, 0.7774, 0.8099], ["Ba", 0.0427, 0.9603, 0.7195], ["O", 0.9855, 0.7169, 0.7521], ["La", 0.6519, 0.4289, 0.5704], ["O", 0.3136, 0.9012, 0.5927]]}, "definitions": "The barrier for holes is the channel's valence edge less the insulator's, and that for electrons is the insulator's conduction edge less the channel's. By our own rule, the glass's valence edge passes over one filled level for every 20 anions, which in oxides usually puts it 0.2 to 0.7 eV under the highest, and with nitrogen can put it further. Its conduction edge passes over up to as many empty levels that are spread over fewer than ten atoms.", "run_times": ["r²SCAN and HSE06 on the channel's crystal in our DFT code (8 atoms): 40 s on 16 vCPUs (AMD EPYC).", "melt, quench and vibrations of the glass with PET-MAD, 6 runs (96 atoms): 1,049 to 1,125 s each on 4 vCPUs (Intel Xeon).", "r²SCAN relaxation of the glass in our DFT code, 6 runs (96 atoms): 147 to 1,349 s each on 16 vCPUs (AMD EPYC, Intel Xeon).", "levels of the glass in our DFT code, once with HSE06 and twice with dielectric-dependent PBE0, 6 runs (96 atoms): 417 to 1,288 s each on 16 vCPUs (AMD EPYC, Intel Xeon).", "melt and quench of the insulator on the channel with PET-MAD, 10 runs (212 atoms): 478 to 1,056 s each on 16 vCPUs (AMD EPYC, Intel Xeon).", "r²SCAN relaxation of the stack in our DFT code, 10 runs (212 atoms): 218 to 585 s each on 16 vCPUs (AMD EPYC, Intel Xeon)."]}